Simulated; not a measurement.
{"formula": "La2RhIr3Si4", "space_group": "P-4m2", "property": "Mössbauer parameters", "of": {"nucleus": "193Ir"}, "method": {"name": "r²SCAN", "program": "dft", "known_error": "These runs use's own PAW data, which differ from the ground state's."}, "notes": ["Spin–orbit coupling is left out, which can move the gradients at and beside Ir. In our tests it moved some heavy elements' by next to nothing, and Bi's in Bi₂Se₃ by over half."], "values": {"sites": {"Ir1": {"isomer_shift_mm_per_s": 0.07, "quadrupole_splitting_mm_per_s": -1.23, "Vzz_1e21_V_per_m2": -7.99, "asymmetry": 0, "Vzz_axis": "along c"}, "Ir2": {"isomer_shift_mm_per_s": -0.08, "quadrupole_splitting_mm_per_s": -1.12, "Vzz_1e21_V_per_m2": -7.26, "asymmetry": 0, "Vzz_axis": "along c"}, "Ir3": {"isomer_shift_mm_per_s": -0.08, "quadrupole_splitting_mm_per_s": -1.06, "Vzz_1e21_V_per_m2": -6.9, "asymmetry": 0, "Vzz_axis": "along c"}}, "mean_isomer_shift_mm_per_s": -0.03}, "structure": {"cell": {"a": 4.124, "c": 10.381}, "sites": [["La", "2g", 0, 0.5, 0.2504], ["Rh", "1a", 0, 0, 0], ["Ir", "1b", 0.5, 0.5, 0], ["Ir", "1c", 0.5, 0.5, 0.5], ["Ir", "1d", 0, 0, 0.5], ["Si", "2g", 0, 0.5, 0.6204], ["Si", "2g", 0, 0.5, 0.8803]], "relaxed_in": "r²SCAN", "starting_structure": "a guess, made by putting other elements into another crystal's structure, and relaxing or resizing it with learned potentials"}, "ground_state": {"method": "r²SCAN", "program": "dft", "energy_above_hull_meV_per_atom": 0, "magnetic_order": "none"}, "notes_on_the_results": {"notes": ["The parameters are for atoms at rest. Velocities are for the γ ray of 73 keV. The splitting has the sign of eQVzz, for the ground level's tabulated quadrupole moment Q of +751 mb (Stone, IAEA, INDC(NDS)-0833, 2021). A site's number counts its element's sites in the structure's order.", "By Löwdin's projections in the DFT code, Ir1's d orbitals hold 8.05 electrons, and dxy + dx²−y² − (dxz + dyz)/2 − dz² is −0.12, with z along the axis of Vzz; Ir2's d orbitals hold 8.05 electrons, and dxy + dx²−y² − (dxz + dyz)/2 − dz² is −0.15, with z along the axis of Vzz; Ir3's d orbitals hold 8.05 electrons, and dxy + dx²−y² − (dxz + dyz)/2 − dz² is −0.15, with z along the axis of Vzz. These counts move charge from anions to cations, so they compare only between sites with like neighbours, and to about 0.03 electron. A positive imbalance makes Vzz more positive, but uneven p orbitals, which aren't counted, often outweigh it.", "The isomer shift is against Ir metal, from the density at the nucleus by a straight line that is fitted to the measured shifts of 7 sites. So few sites make the known error itself unsure, and five of them are complex ions, which we calculated in salts of our own choice."]}, "run_times": {"this_property": ["r²SCAN single point with electric field gradients (10 atoms, 2,250 k-points): 4.2 min on 4 vCPUs (Intel Xeon).", "r²SCAN single point with electric field gradients on a coarser k-mesh as a check (10 atoms, 1,024 k-points): 37 s on 4 vCPUs (Intel Xeon).", "r²SCAN single point (10 atoms, 486 k-points): 41 s on 4 vCPUs (AMD EPYC).", "Together these used 22 vCPU-minutes."]}}